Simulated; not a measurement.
{"formula": "WS2", "space_group": "P-6m2", "property": "point defect", "of": {"defect": "S vacancy", "site": ["S", "2g", 0, 0, 0.4042]}, "method": {"name": "HSE06 supercell at one k-point, with the atoms held where r²SCAN+rVV10 left them after a search in PBEsol, and corrected for its size", "program": "VASP 6.6.1, with our DFT code for the band gap and the permittivities, and pydefect 0.10.1 for the correction", "known_error": "Seven anion vacancies' levels were 0.5 eV from measured ones on average."}, "notes": ["The remaining notes are on the crystal's structure and ground state.", "The gap in r²SCAN+rVV10 is typically 20 to 30% too narrow, by our tests."], "caution": "Some of these results are doubtful; see the notes after them.", "structure": {"cell": {"a": 3.169, "c": 19.319}, "sites": [["W", "1a", 0, 0, 0], ["W", "2h", "1/3", "2/3", 0.3233], ["S", "2g", 0, 0, 0.2424], ["S", "2g", 0, 0, 0.4042], ["S", "2h", "1/3", "2/3", 0.0809]], "relaxed_in": "r²SCAN+rVV10", "starting_structure": "a calculated one from the Alexandria database"}, "values": {"stable_charges": null, "transition_levels": null}, "ground_state": {"method": "r²SCAN+rVV10", "program": "our DFT code", "energy_above_hull_meV_per_atom": 8, "magnetic_order": "none"}, "notes_on_the_results": {"notes": ["Charges from +2 to −2 were calculated, in a supercell of 81 atoms whose images lie 9.5 Å apart. There, at one mean-value k-point, away from Γ, VASP relaxed eleven defect structures with PBEsol, and then, with r²SCAN+rVV10, the best at each charge that the defect held. A relaxation stops, often at its first step in the second functional, once it is predicted to gain under 4 meV more in the first or 8 meV in the second, and that gain is counted. One that runs out of steps may have up to 50 meV left. The size correction (after Kumagai and Oba) uses a static permittivity of 4.8 to 12.9 by axis. Of three sites it is on the one that is lowest at a charge of +2, by 0.08 and 0.20 eV in PBEsol. Its other charges were started only there, and on another site its levels may differ.", "VASP then ran HSE06 on three of the defect's structures and on the perfect cell, with the atoms held. Those are the states that were stable in r²SCAN or might become so, and the hybrid hasn't tested any other charge. The valence-band top is the perfect cell's highest level, moved by r²SCAN's step from its k-point to the true top, and the gap of 1.7 eV is HSE06's by our DFT code. These values leave out spin–orbit coupling, which narrows the ground state's gap by 0.07 eV.", "Its levels in HSE06 aren't settled, since not every run finished soundly.", "Counting from the valence-band top, the study from r²SCAN+rVV10's energies, in the same gap, has (0/−1) at 1.32 eV; (−1/−2) at 1.37 eV. Not all of that study's levels are settled.", "These further numbers aren't settled. By HSE06's own states, at 0 and −1, (0/−1) lies 0.27 eV below the conduction-band bottom.", "The remaining notes are on the crystal's structure and ground state.", "The crystal lies 8 meV per atom above another structure of this formula, a measured one (COD 9012191) in space group P6_3/mmc."]}, "run_times": {"this_property": ["Our DFT code, r²SCAN single point, 2 runs (9 atoms): 6 s (98 k-points) and 12 s (288 k-points) on 4 vCPUs (AMD EPYC).", "Our DFT code, r²SCAN single point with band energies, 3 runs (9 atoms, 98 k-points): from 6 s (bands at 8 k-points) to 14 s (bands at 67 k-points) on 4 vCPUs (AMD EPYC), summing to 29 s.", "Our DFT code, HSE06 single point with band energies (9 atoms, 162 k-points, bands at 2 k-points): 59 s on 16 vCPUs (Intel Xeon).", "Our DFT code, r²SCAN single point with band energies (9 atoms, 162 k-points, bands at 4 k-points): 9 s on 4 vCPUs (Intel Xeon).", "Our DFT code, r²SCAN DFPT Γ-point phonons, permittivity and Born charges with their ground state (9 atoms, 162 k-points, further k-points of its own for the field's response): 32 s on 16 vCPUs (Intel Xeon).", "pydefect, finite-size charge corrections, 12 runs: 2 s each on 4 vCPUs, summing to 24 s.", "Its runs, timed or not, include those on the perfect crystal, and the semilocal search for the defect's structures."]}}